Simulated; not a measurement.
{"material": "amorphous Hf₀.₇Ge₀.₃O₂ on 4H-SiC", "family": "amorphous insulators on GaN and silicon carbide", "design": {"channel": "4H-SiC", "host": "Hf", "guest": "Ge", "share": 0.3, "nitrogen": 0}, "what": "one periodic stack of amorphous Hf₀.₇Ge₀.₃O₂ and 4H-SiC(0001), with two interfaces", "formula": "Hf23C120Ge10H24O78Si120", "method": "Quenched from the melt with the learned potential PET-MAD, and partly relaxed in r²SCAN with the channel's inner planes held. The barriers use this stack's line-up, HSE06 edges for the channel, and dielectric-dependent PBE0 edges for the vibrating glass. The channel is two mirrored halves, whose backs are capped with hydrogen and face each other across a gap.", "check_against_measurements": {"summary": "Barriers for holes were compared with 18 photoemission values from three groups, mostly of simple oxides on GaN. A change of insulator within one group's values was 0.63 eV off, against 1.03 eV for predicting no change, but among the metal oxides alone it was hardly better than predicting no change. Barriers for electrons failed the same check (1.6 eV off, no better than no change), and oxynitrides, the interface's own dipole and the other properties are unchecked.", "properties": {"barrier for holes": {"bar": "missed, with an error in a change of 0.63 eV, where 0.5 was allowed and predicting no change gives 1.03", "least_change_taken_as_resolved": "0.65 eV"}}, "failed": {"barrier for electrons": "an error in a change of 1.63 eV, against a bar of 0.50 and 1.60 for predicting no change"}}, "known_limit": "Against 12 measured cases on GaN and SiC, ten of this method's conduction edges were within about 0.8 eV, as often high as low. MgO's was about 3 eV too low, and that of an oxide of Al and Ti 1.5 eV too high. So a change in the barrier for electrons between insulators was no better than predicting none.", "caveats": ["By our own rule, a cell is partly crystallised if its cations' strongest Bragg peak is over half a perfect crystal's. Glassy ones have 0.15 to 0.4 of it, and some lie between.", "The hybrid's gaps of these glasses can miss those of real films by about 2 eV either way. Silica's is 9.9 eV against a measured 8.9 (Afanas'ev and Stesmans, 2000), and MgO's barriers on GaN are 2.3 eV for holes and 0.1 for electrons, against a measured 1.2 and 2.8 (Supardan and colleagues, 2019)."], "against_photoemission": "This very pair wasn't compared. In the check's HfO₂ on 4H-SiC, the insulator's conduction edge over the channel's valence edge is 0.23 eV above one group's measured value, and the barrier for holes is 0.57 eV above one group's measured value. This design may miss by another amount.", "quench_ps": 13.8, "partly_crystallised": false, "strongest_bragg_peak_of_the_cations": 0.322, "barriers_ev": {"electrons": 0.458, "holes": 2.455}, "r2scan_gap_at_one_k_point_ev": 2.462, "largest_force_left_ev_angstrom": 0.628, "structure_from_learned_potential": {"lattice_angstrom": [[9.228, 5.328, 0.0], [-9.228, 5.328, 0.0], [0.0, 0.0, 45.383]], "sites_fractional": [["Si", 0.9969, 0.5033, 0.6041], ["Si", 0.1672, 0.836, 0.6045], ["Si", 0.9979, 0.0026, 0.6041], ["Si", 0.1645, 0.333, 0.603], ["Si", 0.3293, 0.6643, 0.604], ["Si", 0.331, 0.1689, 0.6039], ["Si", 0.4963, 0.5046, 0.6038], ["Si", 0.6662, 0.8352, 0.6059], ["Si", 0.4976, 0.0056, 0.6047], ["Si", 0.6653, 0.3392, 0.6031], ["Si", 0.8261, 0.6657, 0.6059], ["Si", 0.8298, 0.1664, 0.6036], ["C", 0.1658, 0.6687, 0.59], ["C", 0.3316, 0.002, 0.5897], ["C", 0.1644, 0.1671, 0.5895], ["C", 0.3303, 0.5005, 0.5891], ["C", 0.4982, 0.8354, 0.592], ["C", 0.4973, 0.3375, 0.5902], ["C", 0.6638, 0.6694, 0.5902], ["C", 0.83, 0.0003, 0.5899], ["C", 0.6652, 0.1697, 0.5898], ["C", 0.832, 0.504, 0.5898], ["C", 0.9972, 0.8331, 0.5917], ["C", 0.997, 0.3344, 0.5906], ["Si", 0.1666, 0.6672, 0.5486], ["Si", 0.333, 0.0001, 0.5485], ["Si", 0.1662, 0.1665, 0.5483], ["Si", 0.333, 0.5001, 0.5481], ["Si", 0.4999, 0.8337, 0.5493], ["Si", 0.4994, 0.3342, 0.5486], ["Si", 0.6664, 0.6673, 0.5488], ["Si", 0.8324, 0.9997, 0.5486], ["Si", 0.6663, 0.167, 0.5485], ["Si", 0.8332, 0.5011, 0.5486], ["Si", 0.9993, 0.8328, 0.5493], ["Si", 0.9992, 0.3334, 0.5487], ["C", 0.1667, 0.5, 0.5346], ["C", 0.3333, 0.8333, 0.5346], ["C", 0.1667, 1.0, 0.5346], ["C", 0.3333, 0.3333, 0.5346], ["C", 0.5, 0.6667, 0.5346], ["C", 0.5, 0.1667, 0.5346], ["C", 0.6667, 0.5, 0.5346], ["C", 0.8333, 0.8333, 0.5346], ["C", 0.6667, 1.0, 0.5346], ["C", 0.8333, 0.3333, 0.5346], ["C", 0.0, 0.6667, 0.5346], ["C", 0.0, 0.1667, 0.5346], ["Si", 0.1667, 0.5, 0.4929], ["Si", 0.3333, 0.8333, 0.4929], ["Si", 0.1667, 1.0, 0.4929], ["Si", 0.3333, 0.3333, 0.4929], ["Si", 0.5, 0.6667, 0.4929], ["Si", 0.5, 0.1667, 0.4929], ["Si", 0.6667, 0.5, 0.4929], ["Si", 0.8333, 0.8333, 0.4929], ["Si", 0.6667, 1.0, 0.4929], ["Si", 0.8333, 0.3333, 0.4929], ["Si", 0.0, 0.6667, 0.4929], ["Si", 0.0, 0.1667, 0.4929], ["C", 0.1667, 0.6667, 0.479], ["C", 0.3333, 0.0, 0.479], ["C", 0.1667, 0.1667, 0.479], ["C", 0.3333, 0.5, 0.479], ["C", 0.5, 0.8333, 0.479], ["C", 0.5, 0.3333, 0.479], ["C", 0.6667, 0.6667, 0.479], ["C", 0.8333, 0.0, 0.479], ["C", 0.6667, 0.1667, 0.479], ["C", 0.8333, 0.5, 0.479], ["C", 0.0, 0.8333, 0.479], ["C", 0.0, 0.3333, 0.479], ["Si", 0.1667, 0.6667, 0.4374], ["Si", 0.3333, 0.0, 0.4374], ["Si", 0.1667, 0.1667, 0.4374], ["Si", 0.3333, 0.5, 0.4374], ["Si", 0.5, 0.8333, 0.4374], ["Si", 0.5, 0.3333, 0.4374], ["Si", 0.6667, 0.6667, 0.4374], ["Si", 0.8333, 0.0, 0.4374], ["Si", 0.6667, 0.1667, 0.4374], ["Si", 0.8333, 0.5, 0.4374], ["Si", 0.0, 0.8333, 0.4374], ["Si", 0.0, 0.3333, 0.4374], ["C", 1.0, 0.5, 0.4237], ["C", 0.1667, 0.8333, 0.4237], ["C", 0.0, 0.0, 0.4237], ["C", 0.1667, 0.3333, 0.4237], ["C", 0.3333, 0.6667, 0.4237], ["C", 0.3333, 0.1667, 0.4237], ["C", 0.5, 0.5, 0.4237], ["C", 0.6667, 0.8333, 0.4237], ["C", 0.5, 1.0, 0.4237], ["C", 0.6667, 0.3333, 0.4237], ["C", 0.8333, 0.6667, 0.4237], ["C", 0.8333, 0.1667, 0.4237], ["Si", 1.0, 0.5, 0.3819], ["Si", 0.1667, 0.8333, 0.3819], ["Si", 0.0, 0.0, 0.3819], ["Si", 0.1667, 0.3333, 0.3819], ["Si", 0.3333, 0.6667, 0.3819], ["Si", 0.3333, 0.1667, 0.3819], ["Si", 0.5, 0.5, 0.3819], ["Si", 0.6667, 0.8333, 0.3819], ["Si", 0.5, 1.0, 0.3819], ["Si", 0.6667, 0.3333, 0.3819], ["Si", 0.8333, 0.6667, 0.3819], ["Si", 0.8333, 0.1667, 0.3819], ["C", 0.1667, 0.6667, 0.368], ["C", 0.3333, 0.0, 0.368], ["C", 0.1667, 0.1667, 0.368], ["C", 0.3333, 0.5, 0.368], ["C", 0.5, 0.8333, 0.368], ["C", 0.5, 0.3333, 0.368], ["C", 0.6667, 0.6667, 0.368], ["C", 0.8333, 0.0, 0.368], ["C", 0.6667, 0.1667, 0.368], ["C", 0.8333, 0.5, 0.368], ["C", 0.0, 0.8333, 0.368], ["C", 0.0, 0.3333, 0.368], ["H", 0.1667, 0.6667, 0.3445], ["H", 0.3333, 0.0, 0.3445], ["H", 0.1667, 0.1667, 0.3445], ["H", 0.3333, 0.5, 0.3445], ["H", 0.5, 0.8333, 0.3445], ["H", 0.5, 0.3333, 0.3445], ["H", 0.6667, 0.6667, 0.3445], ["H", 0.8333, 0.0, 0.3445], ["H", 0.6667, 0.1667, 0.3445], ["H", 0.8333, 0.5, 0.3445], ["H", 0.0, 0.8333, 0.3445], ["H", 0.0, 0.3333, 0.3445], ["Si", 0.0022, 0.4992, 0.9984], ["Si", 0.1717, 0.8353, 0.9996], ["Si", 0.0029, 0.0044, 0.0018], ["Si", 0.1693, 0.3324, 0.001], ["Si", 0.3334, 0.6646, 0.9993], ["Si", 0.3358, 0.167, 0.0009], ["Si", 0.5035, 0.504, 1.0], ["Si", 0.671, 0.8344, 0.0], ["Si", 0.5024, 0.0016, 0.9993], ["Si", 0.6707, 0.3397, 0.9991], ["Si", 0.8401, 0.675, 0.9983], ["Si", 0.8285, 0.164, 0.999], ["C", 0.1682, 0.6658, 0.0134], ["C", 0.3371, 0.0006, 0.0143], ["C", 0.1696, 0.1682, 0.0153], ["C", 0.3348, 0.5011, 0.0143], ["C", 0.5013, 0.8327, 0.0131], ["C", 0.5029, 0.3364, 0.0135], ["C", 0.6714, 0.6695, 0.014], ["C", 0.8333, 0.0012, 0.0144], ["C", 0.6663, 0.1693, 0.0136], ["C", 0.8384, 0.5056, 0.0128], ["C", 0.0054, 0.8374, 0.0139], ["C", 0.9986, 0.3308, 0.0131], ["Si", 0.1667, 0.6663, 0.055], ["Si", 0.3342, 1.0, 0.0554], ["Si", 0.1671, 0.167, 0.056], ["Si", 0.3336, 0.5005, 0.0555], ["Si", 0.5, 0.833, 0.055], ["Si", 0.5007, 0.334, 0.0551], ["Si", 0.6678, 0.6672, 0.0552], ["Si", 0.833, 0.0003, 0.0556], ["Si", 0.6665, 0.1672, 0.0551], ["Si", 0.8345, 0.5014, 0.0547], ["Si", 0.0009, 0.8335, 0.0553], ["Si", 0.9992, 0.3327, 0.0549], ["C", 0.1667, 0.5, 0.0692], ["C", 0.3333, 0.8333, 0.0692], ["C", 0.1667, 1.0, 0.0692], ["C", 0.3333, 0.3333, 0.0692], ["C", 0.5, 0.6667, 0.0692], ["C", 0.5, 0.1667, 0.0692], ["C", 0.6667, 0.5, 0.0692], ["C", 0.8333, 0.8333, 0.0692], ["C", 0.6667, 1.0, 0.0692], ["C", 0.8333, 0.3333, 0.0692], ["C", 0.0, 0.6667, 0.0692], ["C", 0.0, 0.1667, 0.0692], ["Si", 0.1667, 0.5, 0.111], ["Si", 0.3333, 0.8333, 0.111], ["Si", 0.1667, 1.0, 0.111], ["Si", 0.3333, 0.3333, 0.111], ["Si", 0.5, 0.6667, 0.111], ["Si", 0.5, 0.1667, 0.111], ["Si", 0.6667, 0.5, 0.111], ["Si", 0.8333, 0.8333, 0.111], ["Si", 0.6667, 1.0, 0.111], ["Si", 0.8333, 0.3333, 0.111], ["Si", 0.0, 0.6667, 0.111], ["Si", 0.0, 0.1667, 0.111], ["C", 0.1667, 0.6667, 0.1249], ["C", 0.3333, 0.0, 0.1249], ["C", 0.1667, 0.1667, 0.1249], ["C", 0.3333, 0.5, 0.1249], ["C", 0.5, 0.8333, 0.1249], ["C", 0.5, 0.3333, 0.1249], ["C", 0.6667, 0.6667, 0.1249], ["C", 0.8333, 0.0, 0.1249], ["C", 0.6667, 0.1667, 0.1249], ["C", 0.8333, 0.5, 0.1249], ["C", 0.0, 0.8333, 0.1249], ["C", 0.0, 0.3333, 0.1249], ["Si", 0.1667, 0.6667, 0.1665], ["Si", 0.3333, 0.0, 0.1665], ["Si", 0.1667, 0.1667, 0.1665], ["Si", 0.3333, 0.5, 0.1665], ["Si", 0.5, 0.8333, 0.1665], ["Si", 0.5, 0.3333, 0.1665], ["Si", 0.6667, 0.6667, 0.1665], ["Si", 0.8333, 0.0, 0.1665], ["Si", 0.6667, 0.1667, 0.1665], ["Si", 0.8333, 0.5, 0.1665], ["Si", 0.0, 0.8333, 0.1665], ["Si", 0.0, 0.3333, 0.1665], ["C", 1.0, 0.5, 0.1802], ["C", 0.1667, 0.8333, 0.1802], ["C", 0.0, 0.0, 0.1802], ["C", 0.1667, 0.3333, 0.1802], ["C", 0.3333, 0.6667, 0.1802], ["C", 0.3333, 0.1667, 0.1802], ["C", 0.5, 0.5, 0.1802], ["C", 0.6667, 0.8333, 0.1802], ["C", 0.5, 1.0, 0.1802], ["C", 0.6667, 0.3333, 0.1802], ["C", 0.8333, 0.6667, 0.1802], ["C", 0.8333, 0.1667, 0.1802], ["Si", 1.0, 0.5, 0.2219], ["Si", 0.1667, 0.8333, 0.2219], ["Si", 0.0, 0.0, 0.2219], ["Si", 0.1667, 0.3333, 0.2219], ["Si", 0.3333, 0.6667, 0.2219], ["Si", 0.3333, 0.1667, 0.2219], ["Si", 0.5, 0.5, 0.2219], ["Si", 0.6667, 0.8333, 0.2219], ["Si", 0.5, 1.0, 0.2219], ["Si", 0.6667, 0.3333, 0.2219], ["Si", 0.8333, 0.6667, 0.2219], ["Si", 0.8333, 0.1667, 0.2219], ["C", 0.1667, 0.6667, 0.2358], ["C", 0.3333, 0.0, 0.2358], ["C", 0.1667, 0.1667, 0.2358], ["C", 0.3333, 0.5, 0.2358], ["C", 0.5, 0.8333, 0.2358], ["C", 0.5, 0.3333, 0.2358], ["C", 0.6667, 0.6667, 0.2358], ["C", 0.8333, 0.0, 0.2358], ["C", 0.6667, 0.1667, 0.2358], ["C", 0.8333, 0.5, 0.2358], ["C", 0.0, 0.8333, 0.2358], ["C", 0.0, 0.3333, 0.2358], ["H", 0.1667, 0.6667, 0.2594], ["H", 0.3333, 0.0, 0.2594], ["H", 0.1667, 0.1667, 0.2594], ["H", 0.3333, 0.5, 0.2594], ["H", 0.5, 0.8333, 0.2594], ["H", 0.5, 0.3333, 0.2594], ["H", 0.6667, 0.6667, 0.2594], ["H", 0.8333, 0.0, 0.2594], ["H", 0.6667, 0.1667, 0.2594], ["H", 0.8333, 0.5, 0.2594], ["H", 0.0, 0.8333, 0.2594], ["H", 0.0, 0.3333, 0.2594], ["Hf", 0.0464, 0.5412, 0.8755], ["Hf", 0.6696, 0.18, 0.7302], ["O", 0.8283, 0.8346, 0.6909], ["O", 0.5917, 0.7523, 0.8179], ["O", 0.68, 0.8395, 0.9635], ["O", 0.9532, 0.3671, 0.9117], ["O", 0.3298, 0.6554, 0.9624], ["O", 0.3151, 0.6409, 0.6402], ["O", 0.0014, 0.0158, 0.9661], ["O", 0.7103, 0.5005, 0.8333], ["O", 0.006, 0.8145, 0.8072], ["Hf", 0.1836, 0.1414, 0.9354], ["O", 0.0511, 0.9579, 0.9146], ["Hf", 0.6612, 0.6521, 0.6722], ["O", 0.1102, 0.2595, 0.9135], ["O", 0.5202, 0.8543, 0.9212], ["Hf", 0.2959, 0.3578, 0.8754], ["O", 0.8035, 0.789, 0.8576], ["O", 0.9818, 0.5563, 0.7896], ["O", 0.0611, 0.1004, 0.7558], ["O", 0.1756, 0.3283, 0.9652], ["O", 0.6907, 0.3469, 0.7536], ["Hf", 0.7779, 0.3841, 0.9251], ["O", 0.6627, 0.0128, 0.6916], ["O", 0.3702, 0.436, 0.6914], ["O", 0.1599, 0.0053, 0.693], ["O", 0.9785, 0.151, 0.6985], ["Ge", 0.9964, 0.9434, 0.7829], ["O", 0.011, 0.6784, 0.6981], ["O", 0.3385, 0.9934, 0.9077], ["Ge", 0.3008, 0.4769, 0.6601], ["O", 0.5041, 0.9922, 0.9631], ["O", 0.1695, 0.0962, 0.8019], ["O", 0.0938, 0.1671, 0.8596], ["O", 0.8171, 0.0227, 0.9147], ["O", 0.9908, 0.0129, 0.6395], ["O", 0.3324, 0.8438, 0.6861], ["O", 0.1444, 0.4248, 0.8699], ["O", 0.0091, 0.4887, 0.9627], ["Hf", 0.3218, 0.0296, 0.6702], ["Ge", 0.4918, 0.8676, 0.7027], ["O", 0.7974, 0.6536, 0.6413], ["O", 0.8759, 0.9786, 0.8035], ["Hf", 0.676, 0.2034, 0.6646], ["O", 0.1822, 0.8388, 0.6408], ["Ge", 0.7602, 0.8832, 0.832], ["O", 0.6506, 0.5295, 0.7811], ["O", 0.6771, 0.8373, 0.6422], ["O", 0.5029, 0.7107, 0.7016], ["O", 0.8218, 0.1562, 0.7495], ["Hf", 0.0094, 0.8441, 0.7164], ["Hf", 0.5139, 0.6594, 0.9341], ["O", 0.2818, 0.8164, 0.793], ["Hf", 0.8538, 0.0098, 0.6688], ["Hf", 0.9487, 0.1953, 0.8825], ["O", 0.1822, 0.6493, 0.9105], ["Hf", 0.4693, 0.1755, 0.8867], ["O", 0.1882, 0.8366, 0.9642], ["O", 0.1409, 0.3551, 0.746], ["O", 0.3376, 0.4014, 0.8107], ["O", 0.3954, 0.2467, 0.7524], ["Hf", 0.5399, 0.5466, 0.8171], ["O", 0.6563, 0.1678, 0.9151], ["O", 0.9997, 0.5174, 0.6395], ["Ge", 0.6702, 0.0302, 0.9355], ["O", 0.9014, 0.824, 0.7536], ["O", 0.1772, 0.8928, 0.7456], ["O", 0.3463, 0.2574, 0.9078], ["O", 0.8175, 0.1554, 0.6403], ["O", 0.4207, 0.5008, 0.7548], ["O", 0.3579, 0.217, 0.854], ["O", 0.325, 0.1582, 0.9658], ["O", 0.5008, 0.0277, 0.6404], ["O", 0.8873, 0.5713, 0.8954], ["Ge", 0.301, 0.8428, 0.7545], ["O", 0.3292, 0.1643, 0.6392], ["O", 0.4856, 0.5214, 0.6402], ["O", 0.508, 0.5242, 0.9648], ["O", 0.5494, 0.1079, 0.855], ["O", 0.7951, 0.3003, 0.6989], ["Hf", 0.7739, 0.4396, 0.7948], ["O", 0.6831, 0.3569, 0.9637], ["Hf", 0.5633, 0.4388, 0.7413], ["Hf", 0.3059, 0.5311, 0.7236], ["O", 0.6281, 0.3818, 0.8975], ["O", 0.8665, 0.3134, 0.8597], ["O", 0.6923, 0.69, 0.9128], ["O", 0.8038, 0.1503, 0.9633], ["O", 0.1843, 0.5136, 0.686], ["Hf", 0.1325, 0.6577, 0.6694], ["O", 0.6693, 0.3455, 0.6387], ["O", 0.1715, 0.3342, 0.6389], ["O", 0.1089, 0.6757, 0.8431], ["O", 0.8531, 0.7048, 0.963], ["O", 0.6614, 0.5338, 0.7044], ["Hf", 0.7211, 0.5872, 0.8752], ["O", 0.2737, 0.6833, 0.7392], ["O", 0.5086, 0.1512, 0.694], ["O", 0.4856, 0.9529, 0.7386], ["O", 0.3458, 0.515, 0.9123], ["Ge", 0.102, 0.7227, 0.8066], ["Hf", 0.8665, 0.8618, 0.9343], ["Hf", 0.2568, 0.2778, 0.7741], ["O", 0.7715, 0.0415, 0.8506], ["Ge", 0.1745, 0.0505, 0.8432], ["O", 0.7257, 0.2392, 0.8053], ["Hf", 0.3181, 0.8389, 0.9324], ["Ge", 0.7169, 0.1732, 0.8401], ["O", 0.5046, 0.5182, 0.8623], ["Hf", 0.1488, 0.4555, 0.9337], ["Ge", 0.985, 0.1887, 0.7354]]}, "structure_after_r2scan": {"lattice_angstrom": [[9.228, 5.328, 0.0], [-9.228, 5.328, 0.0], [0.0, 0.0, 45.383]], "sites_fractional": [["Si", 0.9982, 0.503, 0.6038], ["Si", 0.1686, 0.8359, 0.604], ["Si", 0.9997, 0.0024, 0.6037], ["Si", 0.1663, 0.333, 0.6029], ["Si", 0.3308, 0.6648, 0.6035], ["Si", 0.332, 0.1686, 0.6036], ["Si", 0.4979, 0.5043, 0.603], ["Si", 0.6672, 0.8343, 0.6054], ["Si", 0.4989, 0.0054, 0.6045], ["Si", 0.6664, 0.3387, 0.6028], ["Si", 0.8281, 0.6653, 0.6052], ["Si", 0.8313, 0.1662, 0.6032], ["C", 0.1667, 0.6686, 0.59], ["C", 0.3327, 0.0019, 0.5897], ["C", 0.1656, 0.1671, 0.5895], ["C", 0.3314, 0.5006, 0.589], ["C", 0.4995, 0.8354, 0.5921], ["C", 0.4984, 0.3368, 0.5902], ["C", 0.6654, 0.6691, 0.59], ["C", 0.8313, 0.9999, 0.59], ["C", 0.6663, 0.1693, 0.5898], ["C", 0.8331, 0.5034, 0.5897], ["C", 0.9987, 0.8329, 0.5916], ["C", 0.9986, 0.3343, 0.5907], ["Si", 0.1667, 0.6671, 0.5485], ["Si", 0.3332, 0.0001, 0.5484], ["Si", 0.1665, 0.1665, 0.5483], ["Si", 0.333, 0.5, 0.548], ["Si", 0.5001, 0.8338, 0.5492], ["Si", 0.4995, 0.334, 0.5484], ["Si", 0.6667, 0.6673, 0.5486], ["Si", 0.8325, 0.9995, 0.5485], ["Si", 0.6665, 0.1669, 0.5484], ["Si", 0.8334, 0.501, 0.5484], ["Si", 0.9996, 0.8328, 0.5491], ["Si", 0.9995, 0.3333, 0.5486], ["C", 0.1667, 0.5, 0.5346], ["C", 0.3333, 0.8333, 0.5346], ["C", 0.1667, 1.0, 0.5346], ["C", 0.3333, 0.3333, 0.5346], ["C", 0.5, 0.6667, 0.5346], ["C", 0.5, 0.1667, 0.5346], ["C", 0.6667, 0.5, 0.5346], ["C", 0.8333, 0.8333, 0.5346], ["C", 0.6667, 1.0, 0.5346], ["C", 0.8333, 0.3333, 0.5346], ["C", 0.0, 0.6667, 0.5346], ["C", 0.0, 0.1667, 0.5346], ["Si", 0.1667, 0.5, 0.4929], ["Si", 0.3333, 0.8333, 0.4929], ["Si", 0.1667, 1.0, 0.4929], ["Si", 0.3333, 0.3333, 0.4929], ["Si", 0.5, 0.6667, 0.4929], ["Si", 0.5, 0.1667, 0.4929], ["Si", 0.6667, 0.5, 0.4929], ["Si", 0.8333, 0.8333, 0.4929], ["Si", 0.6667, 1.0, 0.4929], ["Si", 0.8333, 0.3333, 0.4929], ["Si", 0.0, 0.6667, 0.4929], ["Si", 0.0, 0.1667, 0.4929], ["C", 0.1667, 0.6667, 0.479], ["C", 0.3333, 0.0, 0.479], ["C", 0.1667, 0.1667, 0.479], ["C", 0.3333, 0.5, 0.479], ["C", 0.5, 0.8333, 0.479], ["C", 0.5, 0.3333, 0.479], ["C", 0.6667, 0.6667, 0.479], ["C", 0.8333, 0.0, 0.479], ["C", 0.6667, 0.1667, 0.479], ["C", 0.8333, 0.5, 0.479], ["C", 0.0, 0.8333, 0.479], ["C", 0.0, 0.3333, 0.479], ["Si", 0.1667, 0.6667, 0.4374], ["Si", 0.3333, 0.0, 0.4374], ["Si", 0.1667, 0.1667, 0.4374], ["Si", 0.3333, 0.5, 0.4374], ["Si", 0.5, 0.8333, 0.4374], ["Si", 0.5, 0.3333, 0.4374], ["Si", 0.6667, 0.6667, 0.4374], ["Si", 0.8333, 0.0, 0.4374], ["Si", 0.6667, 0.1667, 0.4374], ["Si", 0.8333, 0.5, 0.4374], ["Si", 0.0, 0.8333, 0.4374], ["Si", 0.0, 0.3333, 0.4374], ["C", 1.0, 0.5, 0.4237], ["C", 0.1667, 0.8333, 0.4237], ["C", 0.0, 0.0, 0.4237], ["C", 0.1667, 0.3333, 0.4237], ["C", 0.3333, 0.6667, 0.4237], ["C", 0.3333, 0.1667, 0.4237], ["C", 0.5, 0.5, 0.4237], ["C", 0.6667, 0.8333, 0.4237], ["C", 0.5, 1.0, 0.4237], ["C", 0.6667, 0.3333, 0.4237], ["C", 0.8333, 0.6667, 0.4237], ["C", 0.8333, 0.1667, 0.4237], ["Si", 1.0, 0.5, 0.3819], ["Si", 0.1667, 0.8333, 0.3819], ["Si", 0.0, 0.0, 0.3819], ["Si", 0.1667, 0.3333, 0.3819], ["Si", 0.3333, 0.6667, 0.3819], ["Si", 0.3333, 0.1667, 0.3819], ["Si", 0.5, 0.5, 0.3819], ["Si", 0.6667, 0.8333, 0.3819], ["Si", 0.5, 1.0, 0.3819], ["Si", 0.6667, 0.3333, 0.3819], ["Si", 0.8333, 0.6667, 0.3819], ["Si", 0.8333, 0.1667, 0.3819], ["C", 0.1667, 0.6667, 0.368], ["C", 0.3333, 0.0, 0.368], ["C", 0.1667, 0.1667, 0.368], ["C", 0.3333, 0.5, 0.368], ["C", 0.5, 0.8333, 0.368], ["C", 0.5, 0.3333, 0.368], ["C", 0.6667, 0.6667, 0.368], ["C", 0.8333, 0.0, 0.368], ["C", 0.6667, 0.1667, 0.368], ["C", 0.8333, 0.5, 0.368], ["C", 0.0, 0.8333, 0.368], ["C", 0.0, 0.3333, 0.368], ["H", 0.1667, 0.6667, 0.3445], ["H", 0.3333, 0.0, 0.3445], ["H", 0.1667, 0.1667, 0.3445], ["H", 0.3333, 0.5, 0.3445], ["H", 0.5, 0.8333, 0.3445], ["H", 0.5, 0.3333, 0.3445], ["H", 0.6667, 0.6667, 0.3445], ["H", 0.8333, 0.0, 0.3445], ["H", 0.6667, 0.1667, 0.3445], ["H", 0.8333, 0.5, 0.3445], ["H", 0.0, 0.8333, 0.3445], ["H", 0.0, 0.3333, 0.3445], ["Si", 0.9997, 0.4942, 0.9988], ["Si", 0.1687, 0.8307, 0.9999], ["Si", 0.9999, 0.9992, 0.0018], ["Si", 0.1667, 0.3261, 0.0015], ["Si", 0.3307, 0.659, 0.9999], ["Si", 0.3336, 0.1622, 0.0006], ["Si", 0.501, 0.4987, 0.0005], ["Si", 0.6681, 0.83, 0.0002], ["Si", 0.4992, 0.996, 0.9996], ["Si", 0.6677, 0.3339, 0.9991], ["Si", 0.8368, 0.6688, 0.9989], ["Si", 0.826, 0.1597, 0.9989], ["C", 0.1659, 0.6619, 0.0132], ["C", 0.3347, 0.9964, 0.0139], ["C", 0.1674, 0.1628, 0.0151], ["C", 0.3324, 0.496, 0.0141], ["C", 0.4991, 0.8283, 0.0128], ["C", 0.5005, 0.3316, 0.0133], ["C", 0.6687, 0.6652, 0.0138], ["C", 0.8313, 0.9974, 0.0139], ["C", 0.664, 0.1646, 0.0132], ["C", 0.8356, 0.5002, 0.0126], ["C", 0.0026, 0.8327, 0.0137], ["C", 0.997, 0.3265, 0.0129], ["Si", 0.1663, 0.6655, 0.0551], ["Si", 0.3338, 0.9994, 0.0554], ["Si", 0.1668, 0.166, 0.056], ["Si", 0.3331, 0.4996, 0.0556], ["Si", 0.4996, 0.8321, 0.0551], ["Si", 0.5003, 0.3331, 0.0552], ["Si", 0.6674, 0.6666, 0.0554], ["Si", 0.8327, 0.9997, 0.0555], ["Si", 0.6659, 0.1664, 0.0551], ["Si", 0.834, 0.5005, 0.0548], ["Si", 0.0006, 0.833, 0.0554], ["Si", 0.9988, 0.3317, 0.055], ["C", 0.1667, 0.5, 0.0692], ["C", 0.3333, 0.8333, 0.0692], ["C", 0.1667, 1.0, 0.0692], ["C", 0.3333, 0.3333, 0.0692], ["C", 0.5, 0.6667, 0.0692], ["C", 0.5, 0.1667, 0.0692], ["C", 0.6667, 0.5, 0.0692], ["C", 0.8333, 0.8333, 0.0692], ["C", 0.6667, 1.0, 0.0692], ["C", 0.8333, 0.3333, 0.0692], ["C", 0.0, 0.6667, 0.0692], ["C", 0.0, 0.1667, 0.0692], ["Si", 0.1667, 0.5, 0.111], ["Si", 0.3333, 0.8333, 0.111], ["Si", 0.1667, 1.0, 0.111], ["Si", 0.3333, 0.3333, 0.111], ["Si", 0.5, 0.6667, 0.111], ["Si", 0.5, 0.1667, 0.111], ["Si", 0.6667, 0.5, 0.111], ["Si", 0.8333, 0.8333, 0.111], ["Si", 0.6667, 1.0, 0.111], ["Si", 0.8333, 0.3333, 0.111], ["Si", 0.0, 0.6667, 0.111], ["Si", 0.0, 0.1667, 0.111], ["C", 0.1667, 0.6667, 0.1249], ["C", 0.3333, 0.0, 0.1249], ["C", 0.1667, 0.1667, 0.1249], ["C", 0.3333, 0.5, 0.1249], ["C", 0.5, 0.8333, 0.1249], ["C", 0.5, 0.3333, 0.1249], ["C", 0.6667, 0.6667, 0.1249], ["C", 0.8333, 0.0, 0.1249], ["C", 0.6667, 0.1667, 0.1249], ["C", 0.8333, 0.5, 0.1249], ["C", 0.0, 0.8333, 0.1249], ["C", 0.0, 0.3333, 0.1249], ["Si", 0.1667, 0.6667, 0.1665], ["Si", 0.3333, 0.0, 0.1665], ["Si", 0.1667, 0.1667, 0.1665], ["Si", 0.3333, 0.5, 0.1665], ["Si", 0.5, 0.8333, 0.1665], ["Si", 0.5, 0.3333, 0.1665], ["Si", 0.6667, 0.6667, 0.1665], ["Si", 0.8333, 0.0, 0.1665], ["Si", 0.6667, 0.1667, 0.1665], ["Si", 0.8333, 0.5, 0.1665], ["Si", 0.0, 0.8333, 0.1665], ["Si", 0.0, 0.3333, 0.1665], ["C", 1.0, 0.5, 0.1802], ["C", 0.1667, 0.8333, 0.1802], ["C", 0.0, 0.0, 0.1802], ["C", 0.1667, 0.3333, 0.1802], ["C", 0.3333, 0.6667, 0.1802], ["C", 0.3333, 0.1667, 0.1802], ["C", 0.5, 0.5, 0.1802], ["C", 0.6667, 0.8333, 0.1802], ["C", 0.5, 1.0, 0.1802], ["C", 0.6667, 0.3333, 0.1802], ["C", 0.8333, 0.6667, 0.1802], ["C", 0.8333, 0.1667, 0.1802], ["Si", 1.0, 0.5, 0.2219], ["Si", 0.1667, 0.8333, 0.2219], ["Si", 0.0, 0.0, 0.2219], ["Si", 0.1667, 0.3333, 0.2219], ["Si", 0.3333, 0.6667, 0.2219], ["Si", 0.3333, 0.1667, 0.2219], ["Si", 0.5, 0.5, 0.2219], ["Si", 0.6667, 0.8333, 0.2219], ["Si", 0.5, 1.0, 0.2219], ["Si", 0.6667, 0.3333, 0.2219], ["Si", 0.8333, 0.6667, 0.2219], ["Si", 0.8333, 0.1667, 0.2219], ["C", 0.1667, 0.6667, 0.2358], ["C", 0.3333, 0.0, 0.2358], ["C", 0.1667, 0.1667, 0.2358], ["C", 0.3333, 0.5, 0.2358], ["C", 0.5, 0.8333, 0.2358], ["C", 0.5, 0.3333, 0.2358], ["C", 0.6667, 0.6667, 0.2358], ["C", 0.8333, 0.0, 0.2358], ["C", 0.6667, 0.1667, 0.2358], ["C", 0.8333, 0.5, 0.2358], ["C", 0.0, 0.8333, 0.2358], ["C", 0.0, 0.3333, 0.2358], ["H", 0.1667, 0.6667, 0.2594], ["H", 0.3333, 0.0, 0.2594], ["H", 0.1667, 0.1667, 0.2594], ["H", 0.3333, 0.5, 0.2594], ["H", 0.5, 0.8333, 0.2594], ["H", 0.5, 0.3333, 0.2594], ["H", 0.6667, 0.6667, 0.2594], ["H", 0.8333, 0.0, 0.2594], ["H", 0.6667, 0.1667, 0.2594], ["H", 0.8333, 0.5, 0.2594], ["H", 0.0, 0.8333, 0.2594], ["H", 0.0, 0.3333, 0.2594], ["Hf", 0.0425, 0.5231, 0.8768], ["Hf", 0.6703, 0.1855, 0.7296], ["O", 0.8335, 0.8353, 0.6915], ["O", 0.5809, 0.7412, 0.816], ["O", 0.6749, 0.834, 0.9628], ["O", 0.9469, 0.347, 0.9121], ["O", 0.325, 0.6445, 0.9622], ["O", 0.3175, 0.6428, 0.6401], ["O", 0.9964, 0.0056, 0.9655], ["O", 0.6965, 0.4796, 0.8335], ["O", 0.0636, 0.8713, 0.819], ["Hf", 0.1751, 0.123, 0.9357], ["O", 0.0419, 0.9405, 0.9141], ["Hf", 0.6654, 0.6503, 0.6709], ["O", 0.1063, 0.2425, 0.9123], ["O", 0.5121, 0.8371, 0.921], ["Hf", 0.2852, 0.3442, 0.8776], ["O", 0.7813, 0.7583, 0.855], ["O", 0.981, 0.5957, 0.7944], ["O", 0.0564, 0.094, 0.7515], ["O", 0.1708, 0.3152, 0.9653], ["O", 0.6987, 0.3555, 0.7537], ["Hf", 0.7657, 0.3586, 0.9251], ["O", 0.6669, 0.0163, 0.692], ["O", 0.3864, 0.4532, 0.6906], ["O", 0.162, 0.9991, 0.6934], ["O", 0.9803, 0.1576, 0.696], ["Ge", 0.0023, 0.9526, 0.7807], ["O", 0.0193, 0.6821, 0.6987], ["O", 0.3291, 0.9625, 0.9059], ["Ge", 0.3074, 0.4812, 0.6591], ["O", 0.4976, 0.9796, 0.9628], ["O", 0.1692, 0.107, 0.7975], ["O", 0.0738, 0.127, 0.858], ["O", 0.8085, 0.0085, 0.9145], ["O", 0.9937, 0.0106, 0.6392], ["O", 0.3349, 0.8439, 0.6866], ["O", 0.1316, 0.3981, 0.868], ["O", 0.0052, 0.4786, 0.9627], ["Hf", 0.3251, 0.0294, 0.6695], ["Ge", 0.4964, 0.8763, 0.7034], ["O", 0.8018, 0.6533, 0.641], ["O", 0.8803, 0.9671, 0.8046], ["Hf", 0.6806, 0.2045, 0.6638], ["O", 0.1855, 0.8384, 0.6406], ["Ge", 0.7483, 0.8667, 0.831], ["O", 0.6501, 0.5307, 0.7817], ["O", 0.6792, 0.8344, 0.6423], ["O", 0.5061, 0.7196, 0.7043], ["O", 0.8226, 0.1572, 0.7485], ["Hf", 0.0106, 0.8418, 0.7163], ["Hf", 0.5061, 0.6444, 0.9344], ["O", 0.293, 0.8267, 0.795], ["Hf", 0.8557, 0.0073, 0.6676], ["Hf", 0.9339, 0.1714, 0.8838], ["O", 0.1758, 0.6275, 0.911], ["Hf", 0.4597, 0.144, 0.8865], ["O", 0.1825, 0.8293, 0.964], ["O", 0.1422, 0.3557, 0.7431], ["O", 0.3394, 0.386, 0.8076], ["O", 0.4028, 0.2499, 0.7484], ["Hf", 0.5345, 0.5352, 0.8173], ["O", 0.6437, 0.1439, 0.9145], ["O", 0.0015, 0.5173, 0.6394], ["Ge", 0.6602, 0.0098, 0.9372], ["O", 0.91, 0.8051, 0.7578], ["O", 0.1793, 0.9007, 0.7484], ["O", 0.333, 0.2253, 0.9049], ["O", 0.8183, 0.153, 0.64], ["O", 0.4202, 0.4986, 0.753], ["O", 0.3262, 0.1478, 0.8514], ["O", 0.3223, 0.1505, 0.9652], ["O", 0.5025, 0.0279, 0.6405], ["O", 0.8766, 0.5477, 0.8943], ["Ge", 0.3023, 0.847, 0.7558], ["O", 0.3306, 0.1634, 0.6392], ["O", 0.4895, 0.5234, 0.6395], ["O", 0.5044, 0.515, 0.9649], ["O", 0.5465, 0.0977, 0.8523], ["O", 0.7964, 0.3039, 0.6988], ["Hf", 0.7763, 0.4455, 0.795], ["O", 0.6777, 0.3448, 0.9632], ["Hf", 0.5724, 0.4468, 0.7405], ["Hf", 0.3116, 0.5441, 0.7225], ["O", 0.6154, 0.357, 0.897], ["O", 0.8577, 0.2935, 0.8615], ["O", 0.6837, 0.6739, 0.9122], ["O", 0.799, 0.1437, 0.9627], ["O", 0.1883, 0.5154, 0.6857], ["Hf", 0.1353, 0.6583, 0.6685], ["O", 0.6703, 0.3449, 0.6385], ["O", 0.1773, 0.3354, 0.6389], ["O", 0.1285, 0.6736, 0.8468], ["O", 0.8469, 0.6937, 0.9632], ["O", 0.6746, 0.5414, 0.7045], ["Hf", 0.7069, 0.5623, 0.8763], ["O", 0.2692, 0.6829, 0.742], ["O", 0.512, 0.1499, 0.6938], ["O", 0.4857, 0.9568, 0.7395], ["O", 0.3379, 0.4944, 0.9122], ["Ge", 0.1239, 0.7403, 0.8125], ["Hf", 0.8597, 0.8451, 0.9351], ["Hf", 0.2634, 0.2849, 0.7684], ["O", 0.7638, 0.0261, 0.8493], ["Ge", 0.1577, 0.0557, 0.8352], ["O", 0.7425, 0.2479, 0.8053], ["Hf", 0.3103, 0.8186, 0.9338], ["Ge", 0.717, 0.1652, 0.839], ["O", 0.4879, 0.489, 0.8621], ["Hf", 0.1386, 0.4382, 0.9357], ["Ge", 0.9829, 0.1914, 0.7327]]}, "definitions": "The barrier for holes is the channel's valence edge less the insulator's, and that for electrons is the insulator's conduction edge less the channel's. By our own rule, the glass's valence edge passes over one filled level for every 20 anions, which in oxides usually puts it 0.2 to 0.7 eV under the highest, and with nitrogen can put it further. Its conduction edge passes over up to as many empty levels that are spread over fewer than ten atoms.", "run_times": ["r²SCAN and HSE06 on the channel's crystal (8 atoms): 8 s on 16 vCPUs (Intel Xeon).", "melt, quench and vibrations of the glass with PET-MAD, 6 runs (102 atoms): 838 to 933 s each on 4 vCPUs (Intel Xeon).", "r²SCAN relaxation of the glass in the DFT code, 6 runs (102 atoms): 213 to 309 s each on 16 vCPUs (AMD EPYC).", "levels of the glass in the DFT code, once with HSE06 and twice with dielectric-dependent PBE0, 6 runs (102 atoms): 456 to 827 s each on 16 vCPUs (AMD EPYC, Intel Xeon).", "melt and quench of the insulator on the channel with PET-MAD, 10 runs (279 atoms): 1,202 to 2,588 s each on 16 vCPUs (AMD EPYC, Intel Xeon).", "r²SCAN relaxation of the stack in the DFT code, 10 runs (375 atoms): 225 to 1,147 s each on 16 vCPUs (Intel Xeon)."]}